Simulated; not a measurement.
{"formula": "CdS2O7", "space_group": "P2_1/c", "property": "lattice thermal conductivity", "of": {"temperature_K": 600}, "method": {"name": "the phonons' Boltzmann equation with three-phonon, four-phonon and isotope scattering, and wave-like tunnelling between branches, on forces from r²SCAN", "program": "The DFT code, phono3py 4.13 and FourPhonon 1.3, with our own scripts for the force constants", "known_error": "In our tests near 300 K, some in PBEsol, crystals that were too anharmonic for this method or had imaginary modes came out at 0.3 to 4 times the measured value."}, "notes": ["The crystal is taken as perfectly ordered, and any mixing of its elements on one kind of site, as in a solid solution, would usually lower the conductivity, and greatly if their masses differ widely.", "An element's sites are numbered in the order in which the structure lists them.", "Wavevectors q are in the reciprocal axes of the conventional cell.", "The remaining notes are on the crystal's structure and ground state.", "The gap in r²SCAN is typically 20 to 30% too narrow, by our tests."], "caution": "Some of these results are doubtful; see the notes after them.", "values": {"conductivity_W_per_m_K": null}, "structure": {"cell": {"a": 5.201, "b": 13.012, "c": 9.682, "beta": 121.1}, "sites": [["Cd", "4e", 0.1337, 0.1534, 0.3299], ["S", "4e", 0.2774, 0.6825, 0.5877], ["S", "4e", 0.3654, 0.0228, 0.6914], ["O", "4e", 0.0055, 0.6726, 0.432], ["O", "4e", 0.1824, 0.5129, 0.2547], ["O", "4e", 0.2367, 0.1099, 0.5832], ["O", "4e", 0.238, 0.7412, 0.7028], ["O", "4e", 0.3254, 0.5636, 0.6516], ["O", "4e", 0.4555, 0.209, 0.9158], ["O", "4e", 0.4718, 0.5583, 0.1313]], "relaxed_in": "r²SCAN", "starting_structure": "a calculated one from the Materials Project"}, "ground_state": {"method": "r²SCAN", "program": "dft", "energy_above_hull_meV_per_atom": 0, "magnetic_order": "none"}, "notes_on_the_results": {"notes": ["The conductivity isn't settled, since the calculation gives its phonons a mean width of 16.9% of their frequencies, counting none as over 100%, which is too wide for the method, whose limit is 8%. That width may be the method's error, since the crystal has stiff bonds, with phonons up to 1335 cm⁻¹, and where such bonds swing, as in a molecular ion, this method can overstate four-phonon scattering. Without four-phonon scattering, whose calculated rates are unsure once they are so high, the mean width would be 5.8%. The fitted force constants give no imaginary phonon.", "The solution itself came to 0.82 W/(m K), as a mean over directions. That and the figures below may be far off, and count as no values. In our tests, crystals that were too anharmonic mostly came out at 0.4 to 0.9 times their measured conductivities, but CuI at 4 times. The force constants were fitted to the forces in 70 randomly displaced supercells, with Born charges found by perturbation theory with r²SCAN.", "By direction, the solution came to 0.87 W/(m K) along a, 0.81 along b and 0.79 along c.", "The heat capacity is 2.51 MJ/(m³ K). In displacements as large as classical thermal motion's, the cubic forces are 18% of the harmonic ones. The strongest bonds set that figure, which says little of a loosely held atom. Over all the modes, most of which carry little heat, the phonons' widths are on average 16.9% of their frequencies, and would be 5.8% without four-phonon scattering. Four-phonon collisions make 49% of the scattering of those that carry the heat.", "Half of the heat is carried by phonons below 30 cm⁻¹, and nine tenths below 238, in a spectrum that reaches 1335 and whose widest gap runs from 816 to 1048. Half is carried by free paths of over 3.8 nm, in modes that hold 0.50% of the heat capacity. Half is carried by phonons that are faster than 1.8 km/s, and half by those that live longer than 1.9 ps. These medians follow whichever modes still carry the heat, so more scattering can raise them.", "By frequency, in steps of 100 cm⁻¹ from zero, the shares of the heat are 82, 7, 2, 1, 0 and 3%, with 5% above 600. By branch, counted from the lowest at each wavevector, the first 6 carry 27, 25, 14, 5, 2 and 2%, and the other 114 together 25%.", "These are the 8 modes with the largest shares of the heat on this mesh of 105 wavevectors, each with its number of equivalent wavevectors, its frequency, speed and lifetime, and their joint share: branch 3 at q = (1/7, 0, −1/5), ×2, 30 cm⁻¹, 3.2 km/s, 4.1 ps, 5.7%; branch 2 at q = (1/7, 1/3, −1/5), ×4, 24 cm⁻¹, 2.1 km/s, 3.9 ps, 4.2%; branch 2 at q = (0, 0, 1/5), ×2, 16 cm⁻¹, 2.2 km/s, 7.3 ps, 4.2%; branch 1 at q = (1/7, 0, −1/5), ×2, 18 cm⁻¹, 2.0 km/s, 7.1 ps, 4.0%; branch 1 at q = (0, 1/3, 0), ×2, 14 cm⁻¹, 1.7 km/s, 9.9 ps, 3.8%; branch 1 at q = (0, 0, 1/5), ×2, 15 cm⁻¹, 1.9 km/s, 8.5 ps, 3.7%; branch 2 at q = (0, 1/3, 0), ×2, 24 cm⁻¹, 2.5 km/s, 4.0 ps, 3.5%; branch 2 at q = (1/7, 0, −1/5), ×2, 20 cm⁻¹, 2.4 km/s, 4.2 ps, 3.4%. The modes nearest Γ also stand for the longer waves that the mesh misses, so their shares, and those of the lowest frequencies, depend on the mesh. The four-phonon rates are sampled at random, so the lifetime and share of a mode that is scattered mostly that way can be far off.", "It would be 33% higher without four-phonon scattering, the same with one isotope of each element, and the same by relaxation times. Tunnelling between modes gives 76% of it, or 0.62 W/(m K), which is left out of the shares of the heat above. Our own correction for the longest sound waves, which phono3py's mesh samples poorly, gives 5% of the conductivity. In grains of 100 nm, whose walls scatter every phonon, it is 0.81 W/(m K), or 99% as much. That includes 0.63 W/(m K) of tunnelling, which was calculated again with the walls' scattering added to the modes' widths. Of the heat in those grains, tunnelling aside, half is carried below 32 cm⁻¹ and nine tenths below 250, and the lowest three branches carry 64%. With tunnelling, the conductivity within such a grain is 0.85 W/(m K) along a, 0.80 along b and 0.78 along c. Tunnelling isn't calculated again for the mean values without four-phonon scattering and with one isotope of each element, but is held at 0.62 W/(m K).", "By the fitted force constants, the lowest optical mode at Γ is 41 cm⁻¹, moving the atoms mostly along c, with 42% of its kinetic energy on O, 38% on Cd and 19% on S (13% on S2); and the lowest mode of the waves that double the cell, at q = (0, 1/2, 0), is 22 cm⁻¹, moving the atoms mostly along c, with 40% of its kinetic energy on Cd, 39% on O and 21% on S (11% on S2 and 11% on S1). Under 40 cm⁻¹ the fit can be off by tens of cm⁻¹, and can hide a weak instability. A mode can be low because its atoms are heavy, so these shares needn't show which atom is held most loosely.", "At 600 K its phonons are strongly damped. Heat then also shifts their frequencies, which is left out, and can change the value by a third or more. The widths and the four-phonon share may be too high, and the conductivity too low, since the crystal has stiff bonds, with phonons up to 1335 cm⁻¹, and where such bonds swing, as in a molecular ion, this method can overstate four-phonon scattering.", "A separate calculation of its harmonic spectrum, by frozen waves, found no imaginary mode at its own wavevectors."]}, "run_times": {"this_property": ["Drawing of randomly displaced supercells: 6 s on 4 vCPUs (AMD EPYC).", "r²SCAN single point, 74 runs: from 8 s (120 atoms, 2 k-points) to 70 s (200 atoms, 3 k-points) on 16 vCPUs, summing to 30 min.", "r²SCAN DFPT permittivity and Born charges with their ground state (40 atoms, 24 k-points, further k-points of its own for the field's response): 40 s on 16 vCPUs (Intel Xeon).", "phono3py and FourPhonon, phonon Boltzmann transport with three-phonon scattering and randomly sampled four-phonon processes, after a fit of force constants to given forces (40 atoms, 105 three-phonon q-points): 17 min on 16 vCPUs (AMD EPYC).", "Together these used 13 vCPU-hours."]}}